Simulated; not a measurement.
{"formula": "Y12Ni6Zn", "space_group": "Im-3", "property": "relaxed structure and formation energy", "method": {"name": "r²SCAN", "program": "dft", "known_error": "On alloys and other crystals with few anions or none in our tests, it missed measured formation enthalpies by 0.05 eV per atom and volumes by 1.5% on average. Its competing phases and elements may have used any of our builds. Put on one zero, their energies agreed within 0.13 meV per atom in nine of ten, but about one magnetic run in fifty ended in another state."}, "notes": ["A learned potential took the relaxation's first steps, and DFT finished it. No distortion of lower symmetry was looked for, except any that an order of spins or orbitals brings, so the crystal may be unstable against one.", "The hull is built from a list of measured and predicted phases of these elements, in the same method. Most of those were relaxed by a learned potential and then loosely by DFT, which in a few left the potential's cell as it was.", "In our tests the cohesive energies of 22 transition metals missed by 0.4 eV per atom on average, and a compound carries its elements' errors in proportion.", "The states at the Fermi level are averaged over about 0.1 eV.", "The formation energy is relative to hcp Y (ferromagnetic in r²SCAN, unlike the real metal; the moments lower that metal by about 40 meV per Y atom), ferromagnetic fcc Ni and hcp Zn.", "Our list of phases has no other structure of this formula, so none was compared."], "caution": "Some of these results are doubtful; see the notes after them.", "structure": {"cell": {"a": 9.677}, "sites": [["Y", "24g", 0, 0.1872, 0.3015], ["Ni", "12e", 0.1213, 0, 0.5], ["Zn", "2a", 0, 0, 0]], "relaxed_in": "r²SCAN", "before_relaxation": {"source": "a calculated one from the Alexandria database", "space_group": "Im-3", "cell": {"a": 9.701}, "sites": [["Y", "24g", 0, 0.1865, 0.3008], ["Ni", "12e", 0.1229, 0, 0.5], ["Zn", "2a", 0, 0, 0]]}}, "values": {"formation_energy_eV_per_atom": -0.271, "energy_above_hull_meV_per_atom": 16, "cohesive_energy_eV_per_atom": 4.42, "band_gap_eV": 0.0, "states_at_fermi_level_per_eV_per_atom": 1.02, "unenhanced_sommerfeld_coefficient_mJ_per_K2_per_mol_of_atoms": 2.39, "density_g_per_cm3": 5.44, "volume_Å3_per_atom": 23.85, "magnetic_order": "ferromagnetic", "kind_of_order_is_decided_in_this_method": false, "net_moment_μB_per_formula_unit": 1.81, "dimensions_of_bonding": 3, "is_polar": false, "nearest_neighbours_Å": {"Ni–Ni": 2.35, "Y–Ni": 2.67, "Y–Zn": 3.43}, "neighbours": {"Y": "3 Ni (1 at 2.67 and 2 at 2.89 Å), 1 Zn at 3.43 Å and 9 Y (4 at 3.59, 4 at 3.61 and 1 at 3.62 Å) [1 more Ni at 3.49 Å]", "Ni": "1 Ni at 2.35 Å and 6 Y (2 at 2.67 and 4 at 2.89 Å)", "Zn": "12 Y at 3.43 Å [icosahedron]"}, "lowest_mixture_of_other_formulas": [{"formula": "Y3Ni", "space_group": "Pnma", "share_of_atoms": 0.421, "formation_energy_eV_per_atom": -0.206, "structure_is_from": "the Materials Project"}, {"formula": "YNi", "space_group": "Pnma", "share_of_atoms": 0.421, "formation_energy_eV_per_atom": -0.374, "structure_is_from": "the Materials Project"}, {"formula": "Y2Zn", "space_group": "Pnma", "share_of_atoms": 0.158, "formation_energy_eV_per_atom": -0.273, "structure_is_from": "OQMD"}], "energy_above_that_mixture_meV_per_atom": 16}, "notes_on_the_results": {"notes": ["The relaxed crystal is itself among the listed phases, one from Alexandria.", "The magnetic order is undecided, since the lowest states are too close to rank with confidence. DFT often gives a metal weak moments that the real one lacks, so this one's may not be real."]}, "run_times": {"relaxation_and_ground_state": ["The learned potential PET-OMat, first guess at the structure, which DFT may not use (19 atoms): 12 s on 4 vCPUs (AMD EPYC).", "r²SCAN single point, 3 runs (19 atoms): from 12 s (5×5×5 k-mesh, light settings) to 26 s (6×6×6 k-mesh) on 4 vCPUs (AMD EPYC), summing to 55 s.", "r²SCAN single point, 9 runs (spin-polarised): from 12 s to 33 s (both of those: 19 atoms, 5×5×5 k-mesh, light settings) on 16 vCPUs (AMD EPYC), summing to 3.2 min.", "r²SCAN relaxation (19 atoms, 5×5×5 k-mesh, spin-polarised, 5 steps): 27 s on 16 vCPUs (AMD EPYC).", "r²SCAN single point with band energies (19 atoms, 6×6×6 k-mesh, bands at 35 k-points, spin-polarised): 31 s on 16 vCPUs (AMD EPYC).", "Together these used 72 vCPU-minutes."]}}